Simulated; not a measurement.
{"material": "amorphous Hf₈₀La₂₀ oxide", "family": "amorphous high-κ oxides", "design": {"base": "Hf", "second": "La", "second_percent": 20, "third": null, "third_percent": 0, "fourth": null, "fourth_percent": 0, "nitrogen": 0}, "nominal_atomic_percent": {"Hf": 27.59, "La": 6.9, "O": 65.52}, "method": "One cell of this glass, which learned potentials quenched from the melt and DFT then relaxed. One cell's values scatter about the glass's. Springs kept the hot anions from pairing. So fast a quench leaves more disorder than a real glass has, and the composition may really crystallise or unmix. VASP then calculated the cells in r²SCAN+rVV10 at one k-point, without spin. A cell counts as relaxed if no force is over 0.15 eV/Å. A learned potential proposes how the ions follow a strain or a field, and directions in which it slides are pinned. That can leave one cell's modulus a fifth too high. The moduli are Voigt's averages, an upper bound. Neighbours are counted within 1.32 times the cation's usual distance to its three nearest anions, and their means are over the cations. The mean bond length averages each kind of bond's median. The formation energy is from the elements' crystals and molecules, whose runs had their own cutoff and k-meshes, with no correction. The electrons' responses are plain r²SCAN's. The spectrum is of independent electrons on a finer mesh, with the empty bands raised by HSE06's shift. Tauc's line is fitted where α is 30,000 to 200,000 per cm, and no gap is given where it ends well below the cells' lowest transitions. The index is at 633 nm, from ε∞ in a finite field, with that spectrum's dispersion.", "check_against_measurements": {"summary": "Against measurements on dense films and bulk glasses of oxides and oxynitrides, this method's mean error, and its root-mean-square error in a change, were: density 1% low and 5% (45 cases); Young's modulus 18% low and 21% (29 cases); index 1% high and 3% (34 cases); dielectric constant κ 3% low and 37% (76 cases); Tauc gap 13% low and 23% (31 cases, and 1 with no value). Over amorphous materials of all sorts, they were 1% high and 2% for 50 bond lengths, and 1% high and 13% for 53 coordination numbers. No formation energy or thermal conductivity was compared.", "properties": {"density": {"bar": "met", "least_change_taken_as_resolved": "12%"}, "Young's modulus": {"bar": "missed, with an error in a change of 21% (23% among films), against a bar of 11% and 64% for predicting no change", "least_change_taken_as_resolved": "26%"}, "refractive index": {"bar": "missed, with an error in a change of 4.1% among films, against a bar of 3.5% and 19% for predicting no change", "least_change_taken_as_resolved": "7%"}, "dielectric constant κ": {"bar": "missed, with an error in a change of 37% (45% among films), against a bar of 15% and 90% for predicting no change", "least_change_taken_as_resolved": "57%"}, "Tauc gap": {"bar": "missed, with an error in a change of 23%, against a bar of 9% and 39% for predicting no change", "least_change_taken_as_resolved": "26%"}, "mean bond length": {"bar": "missed, with an error in a change of 2.7% among films, against a bar of 2% and 22% for predicting no change", "least_change_taken_as_resolved": "4%"}, "mean coordination number": {"bar": "missed, with an error in a change of 13% (15% among films), against a bar of 10% and 69% for predicting no change", "least_change_taken_as_resolved": "17%"}}}, "atoms_in_the_cell": {"Hf": 28, "La": 6, "O": 65}, "density_g_per_cm3": 8.107, "youngs_modulus_gpa": 119.93, "mean_coordination": 6.118, "mean_bond_length_angstrom": 2.162, "formation_energy_ev_per_atom": -3.716, "bulk_modulus_gpa": 122.47, "shear_modulus_gpa": 44.857, "failures": [], "structure_from_the_learned_potential": {"cubic_cell_side_angstrom": 11.233, "positions_angstrom": {"Hf": [[4.426, 4.808, 8.962], [0.787, 6.882, 8.306], [0.602, 9.731, 10.732], [7.561, 6.786, 3.354], [8.665, 9.221, 0.724], [10.133, 4.008, 10.075], [5.767, 6.821, 11.193], [3.423, 7.821, 6.717], [8.549, 0.255, 6.049], [0.974, 9.785, 5.546], [7.295, 2.888, 3.821], [10.631, 3.46, 5.312], [2.071, 4.595, 3.468], [10.171, 6.594, 5.246], [3.648, 10.593, 3.69], [7.102, 10.245, 3.397], [9.989, 4.394, 1.914], [9.592, 9.226, 8.261], [7.198, 2.023, 8.691], [6.214, 0.937, 0.929], [9.742, 0.881, 10.42], [4.951, 4.644, 5.228], [5.291, 1.098, 6.176], [4.379, 7.151, 3.26], [4.516, 3.758, 1.417], [11.06, 1.146, 7.647], [2.28, 2.144, 5.812], [3.545, 9.751, 0.536]], "La": [[6.296, 9.631, 9.338], [0.511, 7.509, 2.298], [6.681, 8.585, 6.18], [7.777, 5.616, 7.771], [3.65, 1.497, 9.473], [1.136, 1.28, 2.142]], "O": [[9.332, 5.207, 0.276], [1.014, 2.727, 4.094], [8.508, 3.731, 8.982], [0.669, 2.923, 6.863], [8.224, 8.569, 2.571], [5.223, 10.845, 11.024], [5.664, 0.576, 8.285], [1.855, 8.609, 0.632], [3.002, 4.048, 5.281], [4.24, 4.934, 3.176], [7.316, 8.087, 11.121], [7.207, 1.77, 6.621], [2.421, 6.628, 3.234], [1.569, 8.484, 7.092], [10.496, 8.581, 0.724], [5.44, 5.025, 7.092], [9.465, 4.8, 6.169], [8.086, 7.872, 8.247], [10.044, 1.573, 5.828], [0.398, 5.241, 4.737], [2.836, 6.364, 8.069], [4.559, 8.254, 10.768], [6.125, 8.28, 3.888], [11.056, 10.896, 9.153], [9.075, 1.085, 8.305], [3.026, 9.185, 5.134], [9.482, 6.14, 3.098], [7.842, 10.92, 1.527], [7.648, 1.345, 10.604], [6.088, 6.108, 9.398], [4.68, 2.128, 0.314], [11.202, 8.298, 9.405], [4.458, 6.749, 5.271], [2.966, 0.029, 1.838], [0.589, 5.008, 2.001], [1.449, 0.377, 6.609], [8.286, 9.84, 4.945], [0.009, 5.301, 9.146], [10.437, 7.28, 7.121], [9.298, 3.342, 3.586], [3.931, 8.884, 2.414], [6.797, 4.922, 4.185], [3.603, 1.073, 4.714], [7.716, 0.937, 4.144], [2.377, 10.707, 10.39], [5.601, 2.75, 4.951], [4.503, 5.113, 11.21], [7.822, 10.214, 7.486], [4.813, 8.751, 7.664], [5.962, 6.506, 1.999], [2.991, 3.591, 9.365], [10.92, 11.227, 0.581], [11.02, 2.218, 9.478], [10.193, 2.738, 0.631], [1.428, 10.798, 3.858], [6.42, 2.838, 2.05], [3.764, 2.01, 7.125], [2.687, 3.235, 1.999], [11.217, 8.246, 4.564], [5.466, 11.222, 2.597], [5.684, 3.238, 9.069], [10.377, 10.33, 6.664], [8.85, 10.098, 10.071], [5.585, 10.595, 5.171], [8.154, 6.982, 5.297]]}}, "structure_relaxed_by_dft": {"cubic_cell_side_angstrom": 11.207, "positions_angstrom": {"Hf": [[4.392, 4.801, 8.946], [0.788, 6.859, 8.282], [0.604, 9.712, 10.699], [7.547, 6.763, 3.342], [8.648, 9.2, 0.719], [10.098, 3.993, 10.065], [5.736, 6.801, 11.165], [3.418, 7.797, 6.701], [8.53, 0.259, 6.026], [0.975, 9.758, 5.543], [7.279, 2.88, 3.827], [10.611, 3.455, 5.309], [2.069, 4.585, 3.459], [10.14, 6.581, 5.228], [3.646, 10.565, 3.683], [7.104, 10.213, 3.378], [9.96, 4.374, 1.917], [9.576, 9.187, 8.226], [7.178, 2.023, 8.657], [6.204, 0.948, 0.932], [9.698, 0.87, 10.388], [4.94, 4.627, 5.212], [5.268, 1.092, 6.159], [4.376, 7.133, 3.252], [4.507, 3.749, 1.417], [11.039, 1.138, 7.627], [2.275, 2.147, 5.8], [3.545, 9.74, 0.534]], "La": [[6.294, 9.601, 9.326], [0.51, 7.497, 2.297], [6.663, 8.568, 6.151], [7.751, 5.607, 7.756], [3.663, 1.486, 9.451], [1.114, 1.264, 2.142]], "O": [[9.265, 5.188, 0.292], [1.011, 2.723, 4.093], [8.475, 3.712, 8.972], [0.668, 2.917, 6.856], [8.228, 8.542, 2.564], [5.206, 10.836, 10.991], [5.656, 0.565, 8.233], [1.859, 8.595, 0.632], [2.992, 4.049, 5.273], [4.234, 4.929, 3.169], [7.272, 8.083, 11.105], [7.191, 1.789, 6.583], [2.418, 6.617, 3.248], [1.563, 8.459, 7.082], [10.479, 8.561, 0.704], [5.433, 5.0, 7.075], [9.436, 4.79, 6.162], [8.052, 7.855, 8.236], [10.028, 1.569, 5.806], [0.404, 5.238, 4.735], [2.838, 6.329, 8.045], [4.532, 8.239, 10.73], [6.118, 8.263, 3.857], [11.018, 10.864, 9.126], [9.046, 1.073, 8.267], [3.027, 9.159, 5.124], [9.473, 6.129, 3.1], [7.838, 10.907, 1.515], [7.614, 1.333, 10.568], [6.061, 6.098, 9.371], [4.672, 2.128, 0.316], [11.194, 8.281, 9.372], [4.472, 6.74, 5.264], [2.964, 0.04, 1.84], [0.588, 4.993, 1.999], [1.465, 0.37, 6.607], [8.287, 9.807, 4.923], [11.185, 5.304, 9.143], [10.4, 7.272, 7.109], [9.281, 3.335, 3.592], [3.929, 8.866, 2.402], [6.787, 4.912, 4.175], [3.598, 1.068, 4.715], [7.707, 0.931, 4.123], [2.373, 10.704, 10.366], [5.579, 2.734, 4.927], [4.476, 5.104, 11.182], [7.813, 10.187, 7.456], [4.81, 8.716, 7.646], [5.957, 6.471, 1.989], [2.962, 3.581, 9.382], [10.875, 11.194, 0.582], [10.969, 2.212, 9.452], [10.163, 2.723, 0.64], [1.423, 10.769, 3.853], [6.411, 2.837, 2.052], [3.762, 2.04, 7.107], [2.682, 3.224, 2.001], [11.198, 8.223, 4.556], [5.457, 11.18, 2.579], [5.654, 3.224, 9.046], [10.363, 10.306, 6.64], [8.823, 10.062, 10.039], [5.58, 10.571, 5.136], [8.128, 6.965, 5.282]]}}, "run_times": ["melt and quench on the learned potential PET-MAD-S 1.6 (with VASP's single points, to correct its pressure), 6 runs (96 to 104 atoms): 5,005 to 9,698 s each on 4 vCPUs (AMD EPYC).", "r²SCAN+rVV10 relaxation in VASP, 6 runs (96 to 104 atoms): 592 to 2,139 s each on 16 vCPUs (AMD EPYC).", "r²SCAN response to a field in VASP, 4 runs (96 to 104 atoms): 1,315 to 3,222 s each on 16 vCPUs (AMD EPYC, Intel Xeon).", "r²SCAN+rVV10 force constants in VASP, 4 runs (96 to 104 atoms): 790 to 1,289 s each on 16 vCPUs (AMD EPYC, Intel Xeon).", "r²SCAN+rVV10 elastic constants in VASP, 6 runs (96 to 104 atoms): 1,539 to 2,116 s each on 16 vCPUs (AMD EPYC, Intel Xeon).", "HSE06 levels in VASP, 4 runs (96 to 104 atoms): 233 to 362 s each on 16 vCPUs (AMD EPYC, Intel Xeon).", "r²SCAN optical spectrum in VASP, 4 runs (96 to 104 atoms): 646 to 1,084 s each on 16 vCPUs (AMD EPYC, Intel Xeon)."]}